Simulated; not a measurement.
{"formula": "Ti3NiO", "space_group": "Cmcm", "property": "Bader charges", "method": {"name": "r²SCAN, with Bader's analysis of the density", "program": "our DFT code", "known_error": "In our tests on over 100 crystals, our DFT code's and VASP's mean charges of an element differed by 0.01 e in the median, and by about 0.3 e at most, in perchlorates, where our DFT code's match a calculation with all the electrons."}, "notes": ["Sites are numbered by element in the order of the structure's list, and are given only where an element's atoms differ by 0.05 e or more.", "A Bader charge is not an oxidation state: in a salt it's usually smaller, and in an alloy it also counts how the atoms share the space.", "Our own script averages the atoms' charges, and gives any maximum of the density on a bond between two like atoms of a non-metal or metalloid to those atoms.", "Electrons between the atoms, as in an electride, count as an atom's unless the density has a maximum there."], "values": {"mean_charges_e": {"Ti": 1.18, "Ni": -2.03, "O": -1.5}, "charges_of_unlike_sites_e": {"Ti1": 1.04, "Ti2": 1.25}, "mean_basin_volumes_Å3": {"Ti": 11.1, "Ni": 19.9, "O": 9.9}}, "structure": {"cell": {"a": 3.043, "b": 10.214, "c": 8.114}, "sites": [["Ti", "4c", 0, 0.0563, 0.25], ["Ti", "8f", 0, 0.366, 0.0563], ["Ni", "4c", 0, 0.7513, 0.25], ["O", "4a", 0, 0, 0]], "relaxed_in": "r²SCAN", "starting_structure": "a calculated one from the Alexandria database"}, "ground_state": {"method": "r²SCAN", "program": "our DFT code", "energy_above_hull_meV_per_atom": 19, "magnetic_order": "none"}, "run_times": {"this_property": ["Our DFT code, r²SCAN single point with Bader charges (10 atoms, 800 k-points): 42 s on 4 vCPUs (AMD EPYC)."]}}